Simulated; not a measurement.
{"formula": "Na3Li(SO4)2·6H2O", "space_group": "R3c", "property": "relaxed structure and ground state", "method": {"name": "r²SCAN+rVV10", "program": "dft", "in_general": "The crystal is relaxed with density functional theory in a plane-wave PAW code, using r²SCAN+rVV10, with spin. That is r²SCAN, a meta-GGA functional, with the nonlocal rVV10 term for dispersion forces. DFT starts from a learned potential's guess (PET-MAD or PET-OMat) where that lies near the starting structure, and from the starting structure too where the guess goes far. A few collinear magnetic orders are tried wherever a moment survives, and the relaxation keeps the starting symmetry unless such an order lowers it. All this is at 0 K, for perfectly ordered crystals, without zero-point energy, spin–orbit coupling or a Hubbard U."}, "structure": {"cell": {"a": 8.307, "c": 29.801}, "sites": [["Na", "18b", 0.0306, 0.2613, 0], ["Li", "6a", 0, 0, 0.2615], ["H", "18b", 0.0051, 0.3297, 0.8745], ["H", "18b", 0.0362, 0.4389, 0.4598], ["H", "18b", 0.0976, 0.3401, 0.4249], ["H", "18b", 0.1481, 0.4557, 0.2402], ["S", "6a", 0, 0, 0.1497], ["S", "6a", 0, 0, 0.3981], ["O", "6a", 0, 0, 0.1985], ["O", "6a", 0, 0, 0.4478], ["O", "18b", 0.0604, 0.1905, 0.3811], ["O", "18b", 0.1215, 0.4256, 0.2083], ["O", "18b", 0.1428, 0.4275, 0.4503], ["O", "18b", 0.1816, 0.4862, 0.2988]], "relaxed_in": "r²SCAN+rVV10", "starting_structure": "a calculated one from the Open Quantum Materials Database", "before_relaxation": {"space_group": "R3c", "cell": {"a": 8.251, "c": 29.656}, "sites": [["Na", "18b", 0.03, 0.2608, 0], ["Li", "6a", 0, 0, 0.2619], ["H", "18b", 0.0055, 0.3261, 0.8746], ["H", "18b", 0.0327, 0.4371, 0.4593], ["H", "18b", 0.0995, 0.3383, 0.4242], ["H", "18b", 0.1503, 0.4543, 0.2407], ["S", "6a", 0, 0, 0.1489], ["S", "6a", 0, 0, 0.3978], ["O", "6a", 0, 0, 0.198], ["O", "6a", 0, 0, 0.4479], ["O", "18b", 0.0655, 0.1936, 0.3806], ["O", "18b", 0.121, 0.4247, 0.2082], ["O", "18b", 0.1422, 0.4257, 0.4503], ["O", "18b", 0.1828, 0.4827, 0.2978]]}}, "values": {"volume_Å3_per_atom": 9.27, "density_g_per_cm3": 2.1, "formation_energy_eV_per_atom": -1.492, "cohesive_energy_eV_per_atom": 3.96, "band_gap_eV": 5.94, "least_direct_gap_eV": 5.94, "magnetic_order": "none"}, "notes_on_the_results": {"notes": ["Relaxed Na₃Li(SO₄)₂·6H₂O: space group R3c, 64 atoms in the primitive cell, 9.27 Å³ per atom, 2.10 g/cm³", "Neighbours: Na has 6 O at 2.32 to 2.58 Å [NaO₆ octahedron, uneven bonds, angles 78 to 103°]. Li has 4 O (1 at 1.88 and 3 at 1.93 Å) [LiO₄ tetrahedron]. H1, H2 and H4 have 1 O at 0.97 to 0.98 Å, and face 1 O at 1.77 to 1.91 Å (O–H···O 161 to 174°). H3 has 1 O at 0.98 Å, and faces 1 O at 1.72 Å (O–H···O 169°). S1 and S2 have 4 O at 1.45 to 1.49 Å. O1 has 1 S at 1.45 Å and 1 Li at 1.88 Å. O2 has 1 S at 1.48 Å and 3 Na at 2.58 Å. O3 and O6 have 1 S at 1.49 Å and 1 Na at 2.32 to 2.45 Å. O4 has 2 H at 0.97 and 0.98 Å (104° apart) and 2 Na at 2.33 and 2.34 Å (Na–O–Na 99°). O5 has 2 H at 0.98 Å (105° apart), 1 Li at 1.93 Å and 1 Na at 2.38 Å. The shortest Na–Na distance is 3.56 Å and Na–Li 3.71 Å.", "Formation energy: −1.492 eV per atom, from bcc Na (space group Im-3m), bcc Li (space group Im-3m), H₂ molecules, orthorhombic S₈ (space group Fddd) and O₂ molecules.", "Magnetism: no moments survive from a start with parallel spins.", "Band gap (r²SCAN+rVV10): 5.94 eV, direct, at Γ."]}, "run_times": {"this_calculation": ["The learned potential PET-MAD, first guess at the structure, which DFT may not use (64 atoms): 16 s on 4 vCPUs (Intel Xeon).", "r²SCAN+rVV10 single point, 2 runs (64 atoms): 25 s (25 k-points, spin-polarised) and 31 s (108 k-points) on 16 vCPUs (Intel Xeon).", "r²SCAN+rVV10 relaxation (64 atoms, 25 k-points, 7 steps): 24 s on 16 vCPUs (Intel Xeon).", "r²SCAN+rVV10 single point with band energies, 2 runs (64 atoms, 25 k-points): 12 s (bands at 4 k-points) and 17 s (bands at 26 k-points) on 16 vCPUs.", "Together these used 30 vCPU-minutes."]}}